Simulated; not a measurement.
{"series": "On surfaces of AlF₃, a metal atom takes 3 SCH₃ in exchange for the surface's halide", "what_changes": "the face or the site", "about": "These values are gathered from the members' own records, and the series may have further members that aren't given here. A pair of members is compared in the methods that have both. The methods disagree on it if two put it in opposite orders, each by more than any stated margin, and it's otherwise too close to tell if one is within that margin. Signs are counted likewise. A percentage is null where the mean size is within the margin. Agreement between methods doesn't show that they're right.", "quantities": [{"quantity": "the energy to take up the last ligand from its acid, in eV", "methods_and_checks": ["A model of a step in thermal atomic layer etching. Materials and reagents are varied systematically, so this pair needn't be a known or workable etch. Each value is the energy of its equation's right side less the left, so a large positive one is a very unfavourable step. What isn't in square brackets is a gas. Each gas is the one written molecule, though some would condense or form dimers, as those of Al and Ga do strongly. Plane-wave PAW DFT, with no zero-point terms. Learned potentials proposed the structures, r²SCAN+rVV10 converged them, and any other method is a single point on those. RPBE has no dispersion term, so can put a state that dispersion binds, as it does a large adsorbed molecule, far too high. This sort missed our check against the temperatures at which chlorosilanes and TiCl₄ begin to etch fluoride powders, which tests only an order. Over 17 cases, the energy of an atom's whole removal from one flat face in r²SCAN+rVV10 put 28 of 38 like pairs (74%) in the measured order, where the mark was 75% and chance gives 50%. Those cases rest on seven slabs, and no other ligand or sort of surface was tested. With two or more ligands on the atom, one search alone can miss a far lower form. "], "members": [{"member": "α-AlF₃(01-12) at its fivefold site", "note": "[Al with 2 SCH₃] + CH₃SH → [Al with 3 SCH₃] + HF. With 3 SCH₃, 1 of the surface's own F has gone to a new site, and that state's energy includes this, on which the methods can differ much. By a learned potential, the surface with 3 SCH₃ on its Al atom and 3 F fewer is metastable by about 1.8 eV.", "r²SCAN+rVV10": 2.1, "HSE06-D3(BJ)": 1.85, "rev-vdW-DF2": 1.87, "RPBE": 1.96, "ωB97M-V": 2.05}, {"member": "α-AlF₃(01-12) at its sixfold site", "note": "[Al with 2 SCH₃] + CH₃SH → [Al with 3 SCH₃] + HF. By a learned potential, the surface with 3 SCH₃ on its Al atom and 3 F fewer is metastable by about 1.1 eV.", "r²SCAN+rVV10": 1.97, "HSE06-D3(BJ)": 1.68, "rev-vdW-DF2": 1.74, "RPBE": 1.81, "ωB97M-V": 1.93}, {"member": "α-AlF₃(01-12) with one added AlF₃ unit", "note": "[Al with 2 SCH₃] + CH₃SH → [Al with 3 SCH₃] + HF.", "r²SCAN+rVV10": 0.89, "HSE06-D3(BJ)": 0.71, "rev-vdW-DF2": 0.82, "RPBE": 0.95, "ωB97M-V": 0.85}], "agreement": {"margin": 0.03, "all methods but RPBE": {"on_each_member's_sign": {"agree": 3, "disagree": 0}, "on_each_pair's_order": {"agree": 3, "disagree": 0}}, "all methods": {"on_each_member's_sign": {"agree": 3, "disagree": 0}, "on_each_pair's_order": {"agree": 3, "disagree": 0}}, "HSE06-D3(BJ) against r²SCAN+rVV10": {"on_each_member's_sign": {"agree": 3, "disagree": 0}, "on_each_pair's_order": {"agree": 3, "disagree": 0}, "mean_difference": -0.24, "mean_absolute_difference_as_percent_of_the_mean_size": 14.5, "mean_absolute_difference_in_changes_between_members_as_percent_of_their_mean_size": 9.1}, "rev-vdW-DF2 against r²SCAN+rVV10": {"on_each_member's_sign": {"agree": 3, "disagree": 0}, "on_each_pair's_order": {"agree": 3, "disagree": 0}, "mean_difference": -0.177, "mean_absolute_difference_as_percent_of_the_mean_size": 10.7, "mean_absolute_difference_in_changes_between_members_as_percent_of_their_mean_size": 13.2}, "ωB97M-V against r²SCAN+rVV10": {"on_each_member's_sign": {"agree": 3, "disagree": 0}, "on_each_pair's_order": {"agree": 3, "disagree": 0}, "mean_difference": -0.0433, "mean_absolute_difference_as_percent_of_the_mean_size": 2.6, "mean_absolute_difference_in_changes_between_members_as_percent_of_their_mean_size": 0.8}, "RPBE against r²SCAN+rVV10": {"on_each_member's_sign": {"agree": 3, "disagree": 0}, "on_each_pair's_order": {"agree": 3, "disagree": 0}, "mean_difference": -0.08, "mean_absolute_difference_as_percent_of_the_mean_size": 7.3, "mean_absolute_difference_in_changes_between_members_as_percent_of_their_mean_size": 18.2}}}, {"quantity": "the energy for the atom to leave with its ligands, in eV", "methods_and_checks": ["A model of a step in thermal atomic layer etching. Materials and reagents are varied systematically, so this pair needn't be a known or workable etch. Each value is the energy of its equation's right side less the left, so a large positive one is a very unfavourable step. What isn't in square brackets is a gas. Each gas is the one written molecule, though some would condense or form dimers, as those of Al and Ga do strongly. Plane-wave PAW DFT, with no zero-point terms. Learned potentials proposed the structures, r²SCAN+rVV10 converged them, and any other method is a single point on those. RPBE has no dispersion term, so can put a state that dispersion binds, as it does a large adsorbed molecule, far too high. This sort missed our check against the temperatures at which chlorosilanes and TiCl₄ begin to etch fluoride powders, which tests only an order. Over 17 cases, the energy of an atom's whole removal from one flat face in r²SCAN+rVV10 put 28 of 38 like pairs (74%) in the measured order, where the mark was 75% and chance gives 50%. Those cases rest on seven slabs, and no other ligand or sort of surface was tested. With two or more ligands on the atom, one search alone can miss a far lower form. "], "members": [{"member": "α-AlF₃(01-12) at its fivefold site", "note": "[Al with 3 SCH₃] → [vacancy] + Al(SCH₃)₃. With 3 SCH₃, 1 of the surface's own F has gone to a new site, and that state's energy includes this, on which the methods can differ much. By a learned potential, the surface with 3 SCH₃ on its Al atom and 3 F fewer is metastable by about 1.8 eV. In r²SCAN+rVV10 the vacancy can heal by 0.7 eV.", "r²SCAN+rVV10": 4.0, "HSE06-D3(BJ)": 3.77, "rev-vdW-DF2": 3.32, "RPBE": 0.86, "ωB97M-V": 3.9}, {"member": "α-AlF₃(01-12) at its sixfold site", "note": "[Al with 3 SCH₃] → [vacancy] + Al(SCH₃)₃. By a learned potential, the surface with 3 SCH₃ on its Al atom and 3 F fewer is metastable by about 1.1 eV. In r²SCAN+rVV10 the vacancy can heal by 0.8 eV.", "r²SCAN+rVV10": 4.55, "HSE06-D3(BJ)": 4.4, "rev-vdW-DF2": 3.85, "RPBE": 1.45, "ωB97M-V": 4.43}, {"member": "α-AlF₃(01-12) with one added AlF₃ unit", "note": "[Al with 3 SCH₃] → [vacancy] + Al(SCH₃)₃.", "r²SCAN+rVV10": 3.73, "HSE06-D3(BJ)": 3.67, "rev-vdW-DF2": 3.23, "RPBE": 1.47, "ωB97M-V": 3.65}], "agreement": {"margin": 0.03, "all methods but RPBE": {"on_each_member's_sign": {"agree": 3, "disagree": 0}, "on_each_pair's_order": {"agree": 3, "disagree": 0}}, "all methods": {"on_each_member's_sign": {"agree": 3, "disagree": 0}, "on_each_pair's_order": {"agree": 1, "disagree": 1, "too_close_to_tell": 1}}, "HSE06-D3(BJ) against r²SCAN+rVV10": {"on_each_member's_sign": {"agree": 3, "disagree": 0}, "on_each_pair's_order": {"agree": 3, "disagree": 0}, "mean_difference": -0.147, "mean_absolute_difference_as_percent_of_the_mean_size": 3.6, "mean_absolute_difference_in_changes_between_members_as_percent_of_their_mean_size": 20.7}, "rev-vdW-DF2 against r²SCAN+rVV10": {"on_each_member's_sign": {"agree": 3, "disagree": 0}, "on_each_pair's_order": {"agree": 3, "disagree": 0}, "mean_difference": -0.627, "mean_absolute_difference_as_percent_of_the_mean_size": 15.3, "mean_absolute_difference_in_changes_between_members_as_percent_of_their_mean_size": 24.4}, "ωB97M-V against r²SCAN+rVV10": {"on_each_member's_sign": {"agree": 3, "disagree": 0}, "on_each_pair's_order": {"agree": 3, "disagree": 0}, "mean_difference": -0.1, "mean_absolute_difference_as_percent_of_the_mean_size": 2.4, "mean_absolute_difference_in_changes_between_members_as_percent_of_their_mean_size": 4.9}, "RPBE against r²SCAN+rVV10": {"on_each_member's_sign": {"agree": 3, "disagree": 0}, "on_each_pair's_order": {"agree": 1, "disagree": 1, "too_close_to_tell": 1}, "mean_difference": -2.83, "mean_absolute_difference_as_percent_of_the_mean_size": 69.2, "mean_absolute_difference_in_changes_between_members_as_percent_of_their_mean_size": 107.3}}}, {"quantity": "the energy of the whole removal from this site, in eV", "methods_and_checks": ["A model of a step in thermal atomic layer etching. Materials and reagents are varied systematically, so this pair needn't be a known or workable etch. Each value is the energy of its equation's right side less the left, so a large positive one is a very unfavourable step. What isn't in square brackets is a gas. Each gas is the one written molecule, though some would condense or form dimers, as those of Al and Ga do strongly. Plane-wave PAW DFT, with no zero-point terms. Learned potentials proposed the structures, r²SCAN+rVV10 converged them, and any other method is a single point on those. RPBE has no dispersion term, so can put a state that dispersion binds, as it does a large adsorbed molecule, far too high. This sort missed our check against the temperatures at which chlorosilanes and TiCl₄ begin to etch fluoride powders, which tests only an order. Over 17 cases, the energy of an atom's whole removal from one flat face in r²SCAN+rVV10 put 28 of 38 like pairs (74%) in the measured order, where the mark was 75% and chance gives 50%. Those cases rest on seven slabs, and no other ligand or sort of surface was tested. With two or more ligands on the atom, one search alone can miss a far lower form. "], "members": [{"member": "α-AlF₃(01-12) at its fivefold site", "note": "[surface] + 3 CH₃SH → [vacancy] + Al(SCH₃)₃ + 3 HF. In r²SCAN+rVV10 the vacancy can heal by 0.7 eV.", "r²SCAN+rVV10": 7.96, "HSE06-D3(BJ)": 7.18, "rev-vdW-DF2": 6.97, "RPBE": 5.46, "ωB97M-V": 7.76}, {"member": "α-AlF₃(01-12) at its sixfold site", "note": "[surface] + 3 CH₃SH → [vacancy] + Al(SCH₃)₃ + 3 HF. In r²SCAN+rVV10 the vacancy can heal by 0.8 eV.", "r²SCAN+rVV10": 8.03, "HSE06-D3(BJ)": 7.25, "rev-vdW-DF2": 7.02, "RPBE": 5.54, "ωB97M-V": 7.82}, {"member": "α-AlF₃(01-12) with one added AlF₃ unit", "note": "[surface] + 3 CH₃SH → [vacancy] + Al(SCH₃)₃ + 3 HF.", "r²SCAN+rVV10": 5.78, "HSE06-D3(BJ)": 5.14, "rev-vdW-DF2": 5.06, "RPBE": 4.04, "ωB97M-V": 5.61}], "agreement": {"margin": 0.03, "all methods but RPBE": {"on_each_member's_sign": {"agree": 3, "disagree": 0}, "on_each_pair's_order": {"agree": 3, "disagree": 0}}, "all methods": {"on_each_member's_sign": {"agree": 3, "disagree": 0}, "on_each_pair's_order": {"agree": 3, "disagree": 0}}, "HSE06-D3(BJ) against r²SCAN+rVV10": {"on_each_member's_sign": {"agree": 3, "disagree": 0}, "on_each_pair's_order": {"agree": 3, "disagree": 0}, "mean_difference": -0.733, "mean_absolute_difference_as_percent_of_the_mean_size": 10.1, "mean_absolute_difference_in_changes_between_members_as_percent_of_their_mean_size": 6.2}, "rev-vdW-DF2 against r²SCAN+rVV10": {"on_each_member's_sign": {"agree": 3, "disagree": 0}, "on_each_pair's_order": {"agree": 3, "disagree": 0}, "mean_difference": -0.907, "mean_absolute_difference_as_percent_of_the_mean_size": 12.5, "mean_absolute_difference_in_changes_between_members_as_percent_of_their_mean_size": 12.9}, "ωB97M-V against r²SCAN+rVV10": {"on_each_member's_sign": {"agree": 3, "disagree": 0}, "on_each_pair's_order": {"agree": 3, "disagree": 0}, "mean_difference": -0.193, "mean_absolute_difference_as_percent_of_the_mean_size": 2.7, "mean_absolute_difference_in_changes_between_members_as_percent_of_their_mean_size": 1.8}, "RPBE against r²SCAN+rVV10": {"on_each_member's_sign": {"agree": 3, "disagree": 0}, "on_each_pair's_order": {"agree": 3, "disagree": 0}, "mean_difference": -2.24, "mean_absolute_difference_as_percent_of_the_mean_size": 30.9, "mean_absolute_difference_in_changes_between_members_as_percent_of_their_mean_size": 33.8}}}]}